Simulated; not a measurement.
{"material": "amorphous SiO₂/largely crystalline HfO₂ with an oxide layer of 50% W and 50% Zr", "family": "dipole layers between amorphous silica and largely crystalline hafnia", "design": {"dopant": "W", "codopant": "Zr", "share": 50}, "added_cations_1e14_per_cm2": {"W": 3.63, "Zr": 3.63}, "method": "Learned potentials made this structure. NEP89 quenched the two films, and PET-MAD relaxed them, and then, with every mass set to 25 u, melted the middle of the stack at 5000 K, held it at 3200 K for 4.5 ps, cooled it to 1400 K in 9 ps and then to 100 K, and relaxed it. r²SCAN at 500 eV (PAW, Γ point, dipole correction) then relaxed it for up to 12 steps, towards 0.12 eV/Å. Atoms tagged 0 stayed where the potentials put them, and those tagged 2 moved as one body. The undoped stacks' and crystalline oxides' values were calculated beforehand in the DFT code, with the same PAW files. A threshold shift is the vacuum step of a blank, which is the same stack with a layer of HfO₂, less this stack's.", "check_against_measurements": "This method missed its check: for six elements, differences between mean shifts were 0.32 V off, where 0.25 was allowed and predicting no change gives 0.44. That supports a large change's direction, and not its size. The other quantities are unchecked. No measured shift was compared for W. No measured shift was compared for Zr.", "limits": "There is no silicon channel, gate metal or fixed charge, and the layer was put at the interface by hand. The potentials have no explicit long-range electrostatics. PET-MAD's energies favour large dipoles more than r²SCAN's do, so it probably exaggerates differences between layers. The slab's free faces can set its gap. The melt's height is fixed by an assumed volume for each oxide, which the added thickness mostly repeats.", "note": "This is one small glass. Its step scatters from glass to glass by 0.6 to 1.2 V, depending on the layer, so only the mean of many is a prediction. A state's shares are as the DFT code divides it among the atoms, and another division would give other shares.", "zero_of_the_shifts": "The blank only adds HfO₂ to HfO₂, which should shift nothing, yet its vacuum step lies 0.26 ± 0.05 V from that of the stack with no layer, for an unknown cause. So the zero of these shifts is unsure by about that much, and those from the blank were mostly more negative than the measured ones. This layer's mean shift is negative from the blank and positive from the stack with no layer, so the calculation doesn't show which way it moves a threshold.", "threshold_shift_of_all_cells_V": {"mean": -0.053, "standard_error": 0.065, "cells": 128, "mean_from_the_stack_with_no_layer": 0.211}, "r2SCAN": {"vacuum_step_hafnia_less_silica_eV": -0.559, "slab_gap_eV": 2.155, "highest_filled_state_shares": {"O": 0.95, "Si": 0.0, "Hf": 0.05, "W": 0.0, "Zr": 0.0}, "lowest_empty_state_shares": {"O": 0.38, "Si": 0.0, "Hf": 0.03, "W": 0.55, "Zr": 0.03}, "threshold_shift_V": -0.941, "largest_force_left_eV_per_angstrom": 0.311, "dopants": {"W": {"effective_coordination_number": 4.37, "oxygen_bond_angstrom": 1.831, "share_of_its_oxygens_on_Si": 0.11, "share_of_its_oxygens_on_Hf": 0.39}, "Zr": {"effective_coordination_number": 4.95, "oxygen_bond_angstrom": 2.062, "share_of_its_oxygens_on_Si": 0.26, "share_of_its_oxygens_on_Hf": 0.53}}, "Si_O_Si_bridges": 44, "oxygens_on_one_Si": 8, "O_O_bonds": 0}, "structure_from_the_learned_potentials": {"cell_angstrom": [10.5, 10.5, 30.0], "elements": "O Si O O O O Si O O O Si O O O Si O O Si O Si O Si O O O Si O Si Si O Si Si O O O O Si O O O O O Si O O O O O Si Si Si Si O O O O O O O O Si O O Si Si Si O O Si O Si O O Hf O Hf Hf Hf Hf O Hf O Hf Hf O O Hf O Hf O Hf O Hf O O Hf O O O Hf O Hf O O O O O O O O O O Hf O O O O O O O O O O O Hf Hf Hf O Hf O O Hf O O O O Hf O Hf O Hf O O O W Zr O O O Zr Zr O W O Zr O W O O O O O O O O O O O O O O W", "tags": "0101000010011010010001010111010000100011110111101101010110111110100100111122112212211212121122221111122122211221212221111222122111121211122221211111111111111111111111111111", "positions_angstrom": [[2.121, 7.28, 5.252], [6.413, 9.412, 9.753], [10.264, 1.556, 7.987], [0.694, 7.271, 12.524], [2.691, 8.242, 7.742], [8.355, 8.876, 6.807], [4.831, 10.38, 6.136], [0.05, 10.174, 6.027], [8.445, 1.195, 12.332], [6.27, 8.581, 8.375], [0.687, 0.964, 6.764], [5.973, 1.914, 11.838], [1.547, 2.654, 9.847], [10.127, 7.461, 5.624], [0.681, 6.403, 11.149], [0.096, 8.623, 8.039], [5.405, 4.219, 6.402], [5.203, 4.488, 9.858], [1.073, 3.748, 7.592], [0.381, 2.865, 8.747], [3.674, 9.359, 5.558], [1.144, 3.135, 13.164], [3.021, 3.514, 5.729], [8.852, 0.28, 14.855], [0.8, 4.905, 5.268], [6.45, 8.699, 12.001], [8.452, 7.138, 12.944], [7.409, 2.438, 12.46], [0.868, 6.426, 5.836], [5.631, 5.268, 11.218], [1.425, 3.586, 6.017], [3.498, 0.993, 8.359], [4.831, 1.484, 5.662], [4.603, 10.494, 7.728], [7.525, 8.66, 10.733], [6.742, 6.724, 6.645], [9.913, 8.779, 6.577], [4.023, 2.496, 7.961], [4.031, 1.113, 9.94], [3.685, 4.083, 10.091], [9.905, 1.551, 19.543], [10.392, 3.463, 12.189], [6.857, 8.356, 6.889], [6.604, 0.524, 9.586], [1.578, 9.453, 13.726], [9.66, 3.542, 9.564], [7.946, 3.706, 11.58], [1.055, 6.288, 7.455], [5.404, 5.846, 12.691], [9.425, 4.113, 11.067], [1.317, 7.613, 8.345], [0.236, 8.516, 13.473], [0.813, 2.128, 5.614], [9.386, 6.753, 17.319], [2.126, 0.716, 7.506], [5.986, 3.095, 9.602], [4.884, 9.271, 17.922], [6.137, 9.443, 5.893], [9.721, 9.496, 12.694], [1.233, 7.323, 9.926], [5.596, 1.636, 10.251], [2.469, 2.912, 12.236], [4.051, 5.546, 13.474], [5.452, 5.758, 7.016], [8.516, 10.391, 13.275], [3.242, 7.932, 6.224], [4.287, 6.706, 6.409], [7.072, 9.619, 13.191], [4.372, 2.923, 6.418], [5.309, 5.519, 8.622], [2.349, 3.692, 10.824], [9.705, 5.719, 10.969], [4.336, 1.835, 20.688], [5.954, 2.967, 20.694], [2.529, 3.262, 22.726], [4.279, 4.676, 23.212], [6.08, 0.328, 17.218], [0.777, 0.034, 19.113], [4.279, 9.923, 23.226], [6.034, 5.788, 22.932], [7.593, 5.441, 19.004], [9.528, 3.258, 22.73], [0.779, 4.673, 23.212], [2.666, 3.156, 20.536], [2.388, 9.328, 19.073], [2.529, 0.536, 22.93], [9.534, 8.19, 20.696], [4.278, 8.549, 24.698], [2.435, 8.114, 20.696], [7.775, 3.3, 24.685], [5.547, 7.748, 16.848], [0.763, 1.779, 13.947], [9.53, 2.007, 24.314], [2.528, 8.51, 22.742], [4.276, 3.304, 24.683], [0.78, 9.922, 23.226], [9.453, 9.311, 18.907], [7.333, 9.237, 16.987], [3.636, 6.814, 19.914], [9.493, 3.269, 20.581], [7.658, 4.679, 16.875], [7.781, 4.674, 23.216], [0.779, 6.108, 24.743], [0.717, 7.148, 20.61], [4.28, 0.865, 24.743], [6.026, 3.264, 22.728], [6.027, 8.511, 22.743], [2.179, 1.366, 19.616], [7.777, 2.002, 20.803], [0.78, 0.864, 24.744], [0.782, 3.302, 24.683], [4.719, 8.755, 15.18], [2.53, 7.255, 24.322], [0.807, 3.97, 21.017], [7.785, 6.108, 24.746], [9.529, 0.531, 22.935], [6.031, 0.536, 22.932], [0.022, 10.369, 17.025], [3.826, 3.589, 15.643], [7.81, 4.469, 20.908], [4.329, 4.369, 21.06], [9.53, 5.786, 22.928], [9.527, 8.507, 22.741], [4.279, 6.109, 24.742], [8.097, 0.456, 19.594], [7.778, 9.921, 23.228], [6.03, 2.012, 24.313], [7.176, 7.287, 15.505], [3.99, 0.138, 19.517], [1.055, 5.119, 16.702], [8.036, 9.728, 21.087], [2.53, 2.012, 24.312], [4.043, 9.573, 21.119], [2.528, 5.788, 22.927], [6.597, 5.2, 13.685], [6.128, 6.638, 18.391], [9.26, 8.786, 16.72], [7.78, 0.862, 24.748], [9.531, 7.254, 24.322], [0.78, 8.549, 24.698], [6.031, 7.257, 24.323], [0.664, 9.766, 21.009], [7.775, 8.548, 24.699], [6.099, 0.643, 19.23], [2.921, 9.069, 15.006], [2.886, 5.378, 15.088], [4.12, 6.218, 16.784], [9.502, 4.409, 18.7], [4.106, 1.237, 17.641], [4.284, 5.419, 18.778], [10.433, 1.381, 15.652], [5.975, 4.092, 19.023], [3.529, 1.869, 16.038], [3.469, 0.629, 14.749], [7.428, 2.874, 16.019], [1.684, 5.137, 11.159], [9.838, 4.992, 16.907], [7.46, 2.813, 14.041], [9.407, 5.37, 14.994], [5.762, 7.418, 12.705], [8.273, 6.909, 20.046], [7.797, 1.43, 17.456], [2.348, 9.487, 16.543], [9.603, 3.107, 16.225], [2.394, 7.335, 14.932], [5.279, 9.285, 10.974], [10.05, 8.181, 14.947], [1.8, 1.936, 16.497], [2.879, 4.055, 18.803], [5.698, 1.77, 15.857], [1.471, 4.335, 14.19], [7.968, 6.244, 14.305]]}, "structure_after_r2SCAN": {"cell_angstrom": [10.5, 10.5, 30.0], "elements": "O Si O O O O Si O O O Si O O O Si O O Si O Si O Si O O O Si O Si Si O Si Si O O O O Si O O O O O Si O O O O O Si Si Si Si O O O O O O O O Si O O Si Si Si O O Si O Si O O Hf O Hf Hf Hf Hf O Hf O Hf Hf O O Hf O Hf O Hf O Hf O O Hf O O O Hf O Hf O O O O O O O O O O Hf O O O O O O O O O O O Hf Hf Hf O Hf O O Hf O O O O Hf O Hf O Hf O O O W Zr O O O Zr Zr O W O Zr O W O O O O O O O O O O O O O O W", "tags": "0101000010011010010001010111010000100011110111101101010110111110100100111122112212211212121122221111122122211221212221111222122111121211122221211111111111111111111111111111", "positions_angstrom": [[2.121, 7.28, 5.252], [6.39, 9.332, 9.788], [10.264, 1.556, 7.987], [0.758, 7.176, 12.528], [2.691, 8.242, 7.742], [8.355, 8.876, 6.807], [4.831, 10.38, 6.136], [0.05, 10.174, 6.027], [8.365, 0.968, 12.159], [6.27, 8.581, 8.375], [0.687, 0.964, 6.764], [5.919, 1.853, 11.77], [1.577, 2.648, 9.802], [10.127, 7.461, 5.624], [0.73, 6.321, 11.142], [0.096, 8.623, 8.039], [5.405, 4.219, 6.402], [5.264, 4.439, 9.838], [1.073, 3.748, 7.592], [0.381, 2.865, 8.747], [3.674, 9.359, 5.558], [1.172, 2.876, 13.092], [3.021, 3.514, 5.729], [8.678, 0.289, 14.735], [0.8, 4.905, 5.268], [6.367, 8.51, 12.001], [8.476, 6.757, 12.887], [7.389, 2.267, 12.364], [0.868, 6.426, 5.836], [5.769, 5.134, 11.222], [1.425, 3.586, 6.017], [3.498, 0.993, 8.359], [4.831, 1.484, 5.662], [4.603, 10.494, 7.728], [7.476, 8.525, 10.757], [6.742, 6.724, 6.645], [9.913, 8.779, 6.577], [4.023, 2.496, 7.961], [4.017, 1.08, 9.928], [3.753, 4.038, 10.115], [9.845, 0.537, 19.402], [10.439, 3.307, 12.13], [6.857, 8.356, 6.889], [6.589, 0.435, 9.612], [1.28, 9.205, 14.24], [9.648, 3.51, 9.542], [7.987, 3.568, 11.574], [1.055, 6.288, 7.455], [5.494, 5.624, 12.726], [9.454, 4.016, 11.069], [1.317, 7.613, 8.345], [0.116, 8.213, 13.6], [0.813, 2.128, 5.614], [9.441, 5.934, 17.298], [2.126, 0.716, 7.506], [6.02, 3.033, 9.524], [4.899, 8.538, 18.048], [6.137, 9.443, 5.893], [9.631, 9.251, 12.847], [1.235, 7.278, 9.921], [5.586, 1.59, 10.194], [2.51, 2.759, 12.162], [4.148, 5.176, 13.454], [5.452, 5.758, 7.016], [8.41, 10.239, 13.205], [3.242, 7.932, 6.224], [4.287, 6.706, 6.409], [6.984, 9.436, 13.188], [4.372, 2.923, 6.418], [5.309, 5.519, 8.622], [2.402, 3.632, 10.813], [9.771, 5.614, 10.967], [4.235, 0.921, 20.671], [5.961, 1.908, 20.5], [2.515, 2.23, 22.566], [4.265, 3.644, 23.052], [5.994, -0.31, 17.12], [0.775, -0.89, 18.94], [4.265, 8.892, 23.065], [6.019, 4.756, 22.771], [7.615, 4.465, 18.889], [9.514, 2.226, 22.57], [0.765, 3.642, 23.052], [2.64, 2.251, 20.376], [2.373, 8.393, 18.937], [2.515, -0.496, 22.769], [9.578, 7.18, 20.569], [4.264, 7.518, 24.537], [2.415, 7.179, 20.541], [7.761, 2.269, 24.524], [5.573, 7.048, 17.005], [0.808, 1.466, 13.763], [9.516, 0.976, 24.154], [2.514, 7.478, 22.582], [4.262, 2.272, 24.522], [0.766, 8.89, 23.065], [9.579, 8.31, 18.807], [7.379, 8.68, 17.431], [3.676, 5.903, 19.827], [9.472, 2.243, 20.452], [7.785, 3.882, 16.786], [7.767, 3.642, 23.055], [0.765, 5.076, 24.582], [0.743, 6.139, 20.444], [4.266, -0.167, 24.582], [6.012, 2.232, 22.568], [6.013, 7.48, 22.582], [2.128, 0.483, 19.428], [7.781, 0.978, 20.697], [0.766, -0.168, 24.583], [0.768, 2.271, 24.522], [4.882, 8.603, 15.504], [2.515, 6.223, 24.161], [0.778, 2.981, 20.88], [7.771, 5.076, 24.585], [9.515, -0.501, 22.774], [6.017, -0.496, 22.771], [-0.109, 9.605, 16.848], [3.846, 3.122, 15.638], [7.807, 3.439, 20.741], [4.325, 3.433, 20.859], [9.516, 4.754, 22.767], [9.513, 7.476, 22.58], [4.265, 5.077, 24.581], [8.034, -0.55, 19.417], [7.764, 8.89, 23.067], [6.016, 0.98, 24.152], [7.353, 6.919, 15.703], [3.936, -0.717, 19.444], [1.144, 4.473, 16.655], [8.023, 8.717, 20.889], [2.516, 0.981, 24.151], [4.024, 8.638, 20.968], [2.514, 4.756, 22.766], [6.668, 5.068, 13.788], [6.171, 5.755, 18.334], [9.143, 7.948, 16.841], [7.766, -0.169, 24.587], [9.517, 6.222, 24.161], [0.765, 7.518, 24.537], [6.017, 6.225, 24.163], [0.683, 8.785, 20.864], [7.76, 7.516, 24.538], [6.02, 0.008, 19.184], [3.061, 8.772, 15.098], [2.983, 4.973, 15.067], [4.127, 5.646, 16.75], [9.595, 3.525, 18.58], [4.131, 0.638, 17.551], [4.319, 4.487, 18.741], [10.674, 0.652, 15.43], [5.986, 3.148, 18.867], [3.635, 1.378, 15.954], [3.479, 0.184, 14.57], [7.589, 2.101, 15.842], [1.755, 5.08, 11.166], [9.936, 4.197, 16.845], [7.319, 2.561, 13.932], [9.427, 4.77, 14.896], [5.693, 7.237, 12.724], [8.3, 5.908, 19.954], [7.683, 0.765, 17.377], [2.469, 9.129, 16.635], [9.778, 2.382, 16.07], [2.667, 7.031, 14.839], [5.225, 9.142, 10.971], [9.842, 7.533, 14.899], [1.885, 1.351, 16.381], [2.894, 3.167, 18.63], [5.689, 1.15, 15.712], [1.518, 4.038, 14.15], [8.163, 5.95, 14.361]]}, "run_times": ["melt and quench of 2 cells with the learned potential PET-MAD, 64 runs (172 atoms): 2,809 to 6,011 s each on 4 vCPUs (AMD EPYC, Intel Xeon).", "r²SCAN relaxation, 128 runs (172 atoms): 131 to 934 s each on 16 vCPUs (AMD EPYC, Intel Xeon).", "HSE06 single point, 4 runs (172 atoms): 763 to 1,164 s each on 16 vCPUs (Intel Xeon)."]}